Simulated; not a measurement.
{"step": "CHNH* → CH* + NH*", "face": "tetragonal WSi₂(112)", "about": "Part of a network of reactions for the thermal atomic layer deposition of WSi2 on itself. The slab was cut from the crystal at rev-vdW-DF2's lattice (a = 3.226, c = 7.858 Å), and is 8.4 Å thick, with its lowest 57% of atoms held and Si outermost. In rev-vdW-DF2 it had the lowest surface energy of 19 endings of 9 low-index faces that aren't polar, each in its smallest cell, at chemical potentials midway between those of the film's equilibria with its two neighbouring solids. In rev-vdW-DF2's tests of this slab with Cl, CO and an adatom, a finer k-mesh than the energies' moved an energy of adsorption by up to 0.005 eV (0.3%), a wider cell (where the site was the same) by 0.04 eV (2.4%), and more held layers by 0.09 eV (5.5%), where the percentages are of those energies' mean size. Its outer atoms shift off their symmetric places, in patterns that lie within 0.02 eV a cell of one another. The film is taken to be this form of the crystal, though it may grow in another, or be amorphous.", "method": "Plane-wave PAW DFT in our DFT code. rev-vdW-DF2 made the structures and vibrations, from starts that learned potentials proposed, and r²SCAN+rVV10, optB88-vdW and RPBE are single points on those structures. optB88-vdW is close kin to rev-vdW-DF2, so their agreement shows little, and RPBE has no dispersion, so it binds large fragments too weakly. A star marks what is adsorbed. Each fragment is alone in its cell on a clean face, where a film that grows is crowded and rough. Energies are electronic, with no zero-point energy unless they say so. The slab is W24Si60, with its lowest 48 atoms held, in a cell of 1.24 nm² by 22.5 Å, with a dipole correction. Its k-mesh is 2×2 shifted for structures and 3×3 for energies, which are extrapolated from a Gaussian smearing of 0.2 eV. Each energy had a search for lower electronic states. rev-vdW-DF2's also tested for a magnet, and the other methods have spin only where it found one. Wavenumbers are with the slab held still, so by the reduced mass the stretch of a bond to one of its atoms is too low, by up to about half where that atom is much the lighter. Reactants and products are each at their lowest found, and apart, from runs that aren't among those timed here. Atoms count as bonded within 1.22 times the sum of their covalent radii plus 0.1 Å, and hollows of different stacking aren't told apart.", "search": "The learned potential PET-MAD began 18 scans and 40 guesses with the bonds half made, and refined the lowest, which it also tried at 24 other places. Another learned potential climbed from 32 copies of the lowest tops. DFT tried 4 of the lowest paths, and a lower one may exist. Moves between sites and conformers are taken to be faster than the step. One calculator jumped between all these structures, which is the likely cause of any warning on its trajectory's energy.", "known_errors": ["Against 15 barriers of small molecules on Ru, Rh, Ir and NiAl, derived from measurements (three are those of functionals that match molecular beams, one of them RPBE), the mean absolute error was 0.41 eV (46% of the mean size) in rev-vdW-DF2, 0.50 (55%) in r²SCAN+rVV10, 0.35 (39%) in optB88-vdW and 0.16 (18%) in RPBE. On average rev-vdW-DF2 put the 7 from the gas 0.56 eV (77%) too low, the 5 splittings on the surface 0.29 eV (31%) too low and the 3 recombinations 0.28 eV (22%) too high. In rev-vdW-DF2, 29 differences between them of over 0.2 eV (0.87 on average) were 58% off, and 86% had the right sign. So rev-vdW-DF2 missed our pass mark (0.2 eV and 25%, with differences under 50% off and 85% right in sign). RPBE met it. Trends between faces are barely tested. No measured case had a halogen, a precursor or a large ligand, or was on Mo or a silicide.", "A random 162 steps were searched again on PET-MAD alone, about three times as hard and from another seed. In rev-vdW-DF2 its top was over 0.1 eV lower (about 14% of a typical barrier) in 24, and that much higher in 11. Only 10 of the lower ones were converged saddles that lead to the products, and those were at most 0.5 eV lower.", "As a test of the program alone, VASP made r²SCAN+rVV10 single points on the same structures for 1099 steps of smaller fragments without spin. Its barriers differed from our DFT code's by a mean 0.004 eV (0.6% of their mean size), and by at most 0.03."], "outcome": "The top is a saddle that was converged on DFT's forces, with a negative curvature along its mode. DFT relaxations from its two sides gave the structures before and after it. Those could stop at 0.05 eV/Å, so either may be a shelf and no true minimum.", "top_above_the_reactants_eV": {"rev-vdW-DF2": 0.84, "r²SCAN+rVV10": 0.83, "optB88-vdW": 0.85, "RPBE": 0.98, "range": "0.15 eV, 17% of their mean size (0.02 eV without RPBE)"}, "reaction_energy_eV": {"rev-vdW-DF2": -1.17, "r²SCAN+rVV10": -1.26, "optB88-vdW": -1.22, "RPBE": -0.98, "range": "0.28 eV, 24% of their mean size (0.09 eV without RPBE)", "signs": "agree"}, "rates": {"about": "By transition-state theory, at kT/h over the highest in free energy of the top and the two sides, with no tunnelling, diffusion or count of equivalent paths. Where two fragments meet, a constant is per site, and is to be multiplied by both coverages. The adsorbate's atoms vibrate harmonically on a rigid slab, with imaginary modes and those under 50 cm⁻¹ raised to that, which understates the entropy of what is loosely bound.", "°C": [200, 300, 400], "forward": {"rev-vdW-DF2_zero_point_change_to_the_top_eV": -0.09, "rev-vdW-DF2_prefactor_over_the_top_at_300_°C_per_s": "3.6e+12", "log10_rate_constant_per_s": {"rev-vdW-DF2": [4.4, 5.9, 6.9], "r²SCAN+rVV10": [4.6, 6.1, 7.1], "optB88-vdW": [4.4, 5.8, 6.9], "RPBE": [3.0, 4.7, 5.9], "range": [1.6, 1.4, 1.2], "range_without_RPBE": [0.2, 0.3, 0.2]}}, "backward": {"rev-vdW-DF2_zero_point_change_to_the_top_eV": -0.05, "rev-vdW-DF2_prefactor_over_the_top_at_300_°C_per_s": "1.3e+13", "log10_rate_constant_per_s": {"rev-vdW-DF2": [-7.9, -4.2, -1.6], "r²SCAN+rVV10": [-8.6, -4.8, -2.1], "optB88-vdW": [-8.5, -4.7, -2.0], "RPBE": [-7.3, -3.7, -1.1], "range": [1.3, 1.1, 1.0], "range_without_RPBE": [0.7, 0.6, 0.5]}}}, "in_rev-vdW-DF2": {"apart": {"CHNH*": "C to 1 Si and 1 W; N to 1 Si", "CH*": "C to 2 Si and 1 W", "NH*": "N to 2 Si and 1 W"}, "along_the_path": {"before": {"eV_against_the_top_on_the_structures_mesh": -0.25, "parting_C1–N3_Å": 1.49, "bonded": "C to 2 Si and 1 W; N to 1 Si and 1 W"}, "top": {"eV_against_the_top_on_the_structures_mesh": 0.0, "parting_C1–N3_Å": 1.82, "bonded": "C to 2 Si and 1 W; N to 1 Si and 1 W"}, "after": {"eV_against_the_top_on_the_structures_mesh": -1.09, "parting_C1–N3_Å": 2.68, "bonded": "C to 2 Si and 1 W; N to 1 Si and 1 W"}}, "at_the_top": {"bonds_to_the_slab_Å": {"C1–Si(s)": [1.92, 1.99], "C1–W(s)": [2.31], "N3–Si(s)": [1.77], "N3–W(s)": [2.23]}, "own_bonds_Å": {"C1–H2": 1.09, "C1–N3": 1.82, "N3–H4": 1.02}, "bader_charge_e": -2.1, "bader_charges_e": {"C1": -1.22, "H2": 0.11, "N3": -1.38, "H4": 0.39}, "work_function_eV": {"clean": 4.63, "with_it": 4.24}, "d_band_centre_of_the_bonded_atoms_when_clean_eV": -0.31, "largest_move_of_a_slab_atom_Å": 0.75, "wavenumbers_cm-1": "524i 255 345 452 509 599 644 692 960 1027 3027 3387", "structure_Å": "C1 0.00 0.00 0.66; H2 -0.22 0.29 1.69; N3 -0.59 -1.71 0.86; H4 0.06 -2.20 1.48; W(s) 0.08 -1.33 -1.23; Si(s) -0.91 1.26 -0.48; Si(s) 1.91 0.14 0.12; Si(s) -1.90 -2.47 -0.06"}}, "doubts": ["Some of these results are doubtful; see the notes after them."], "notes_on_the_results": {"doubts": ["CH* moves distant atoms of the slab by up to 0.43 Å, so its energy may include a change of the face itself.", "The top moves distant atoms of the slab by up to 0.5 Å, so its energy may include a change of the face itself."]}, "run_times": ["a search for a fragment's poses with the learned potential PET-MAD (88 atoms): 153 s on 16 vCPUs (AMD EPYC).", "a search for a step's saddles with the learned potential PET-MAD (88 atoms): 820 s on 16 vCPUs (Intel Xeon).", "rev-vdW-DF2 search for a saddle and its ends in our DFT code, with the learned potential PET-MAD choosing the steps, 2 runs (88 atoms): 314 to 724 s each on 16 vCPUs (AMD EPYC, Intel Xeon).", "rev-vdW-DF2 relaxation of a slab in our DFT code (84 atoms): 26 s on 16 vCPUs (AMD EPYC).", "rev-vdW-DF2 single point on a slab in our DFT code, with a search for lower electronic states, 3 runs (84 to 88 atoms): 18 to 683 s each on 16 vCPUs (AMD EPYC, Intel Xeon).", "r²SCAN+rVV10 single point on a slab in our DFT code, with a search for lower electronic states, 2 runs (84 to 88 atoms): 68 to 110 s each on 16 vCPUs (AMD EPYC).", "optB88-vdW single point on a slab in our DFT code, with a search for lower electronic states, 2 runs (84 to 88 atoms): 23 to 32 s each on 16 vCPUs (AMD EPYC).", "RPBE single point on a slab in our DFT code, with a search for lower electronic states, 2 runs (84 to 88 atoms): 18 to 40 s each on 16 vCPUs (AMD EPYC, Intel Xeon).", "searches for saddles and their ends with a learned potential, and not DFT (88 atoms): 23 s on one shared H100.", "rev-vdW-DF2 force constants of an adsorbate by finite differences in our DFT code (88 atoms): 283 s on 16 vCPUs (AMD EPYC)."]}